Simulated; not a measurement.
{"formula": "MgHfPd4Zn2", "space_group": "P4/mmm", "property": "plasma frequency and Fermi velocity", "method": {"name": "r²SCAN", "program": "The DFT code and BoltzTraP2 26.3.1", "known_error": "In our tests on 28 metals, its plasma frequencies missed the measured ones by 13% in the median and were mostly too high, most of all in the magnets Fe and FeSn, at 1.7 and 2.6 times the measured."}, "notes": ["BoltzTraP2 interpolated the bands from 384 irreducible k-points. The sums over the Fermi surface are at 300 K, without spin–orbit coupling. The plasma frequency is Drude's, unscreened. All electrons are taken to have one mean free path λ, which isn't calculated. Correlations that make electrons heavier are left out."], "structure": {"cell": {"a": 4.549, "c": 5.95}, "sites": [["Mg", "1a", 0, 0, 0], ["Hf", "1d", 0.5, 0.5, 0.5], ["Pd", "4i", 0, 0.5, 0.2449], ["Zn", "1b", 0, 0, 0.5], ["Zn", "1c", 0.5, 0.5, 0]], "relaxed_in": "r²SCAN", "starting_structure": "a calculated one from the Open Quantum Materials Database"}, "values": {"plasma_frequency_eV": 5.67, "rms_fermi_velocity_1e5_m_per_s": 6.69, "resistivity_times_mean_free_path_1e-16_ohm_m2": 11.1, "lowest_plasma_frequency_eV": 3.97, "highest_plasma_frequency_eV": 6.35, "resistivity_times_mean_free_path_along_best_axis_1e-16_ohm_m2": 8.88, "resistivity_times_mean_free_path_along_worst_axis_1e-16_ohm_m2": 22.7}, "ground_state": {"method": "r²SCAN", "program": "dft", "energy_above_hull_meV_per_atom": 14, "magnetic_order": "none"}, "notes_on_the_results": {"notes": ["The plasma frequency is 6.35 eV in the ab plane and 3.97 along c, with a root mean square of 5.67. On their own k-mesh, these sums have 0.42 states per eV and atom at the Fermi level.", "The resistivity times λ is 8.88 × 10⁻¹⁶ Ω m² in the ab plane and 22.7 along c, with a harmonic mean of 11.1."]}, "run_times": {"this_property": ["r²SCAN single point with band energies, 2 runs (8 atoms, 360 k-points): 17 s (bands at 70 k-points) and 19 s (bands at 165 k-points) on 4 vCPUs (AMD EPYC).", "r²SCAN single point with band energies, 3 runs (8 atoms, 360 k-points): from 10 s (bands at 384 k-points) to 16 s (bands at 320 k-points) on 16 vCPUs (AMD EPYC), summing to 40 s.", "BoltzTraP2, band interpolation and Boltzmann transport, 3 runs (8 atoms, 5 bands): from 9 s (70 irreducible k-points) to 13 s (384 irreducible k-points) on 4 vCPUs (Intel Xeon), summing to 32 s.", "Together these used 15 vCPU-minutes."]}}